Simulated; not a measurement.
{"property": "capture of carriers at a defect's level", "host": "α-quartz SiO₂", "formula": "SiO2", "space_group": "P3_221", "defect": "Hf on a site of Si next to Hf on a site of Si", "symbol": "Hf_Si–Hf_Si", "level": "(0/-1)", "series": ["Capture at the levels of Hf_Si–Hf_Si in α-quartz SiO₂", "Capture at the (0/-1) level of Hf_Si in α-quartz SiO₂, alone and with a neighbouring defect"], "method": "Every value is calculated by DFT, and not measured, in our plane-wave PAW DFT code. Each is under its method's name: the screened hybrid HSE06; DD-r²SCAN, which is r²SCAN with a share of 1/ε∞ = 0.417 of unscreened exact exchange; the middle-range hybrid HISS; or plain r²SCAN, whose gap is too narrow. The cell has 144 sites, on r²SCAN's lattice, with one mean-value k-point and smooth cutoffs centred on 510 eV (HSE06 and HISS) and 540 eV (DD-r²SCAN and r²SCAN). Each charge's start came from a search of many sites, shapes and spins in r²SCAN and HSE06, on an earlier build. HSE06 relaxed those starts. To find two states that a downhill path joins, one charge's structure is then given the other charge and relaxed. Each method relaxed both states at those spins, and followed each along the line through the minima, with closed shells kept unpolarised. Lower electronic states were searched for at both minima's structures, and not at the other points. The points take a looser SCF tolerance than the default, which moved a test's energy by under 0.2 meV. Where the carrier leaves its orbital on the defect, the difference of the two curves is extended as a straight line. Levels have Kumagai and Oba's correction (Phys. Rev. B 89, 195205), and count from that method's own band edges. The ions beyond the cell are added, as a second vibration that a point charge displaces, to the relaxation energies, Huang–Rhys factors, light, barriers and cross-sections. Cross-sections follow Alkauskas, Yan and Van de Walle (Phys. Rev. B 90, 075202), on each method's anharmonic curves. All take HSE06's electron–phonon coupling with the bands within 26 meV of the edge, uncorrected for the cell's charge, and a point charge's Sommerfeld factor at HSE06's harmonic mean mass. That analysis is by our own code. There is no spin–orbit coupling, dispersion term, vibrational entropy or narrowing of the gap by vibrations.", "lab_check": {"result": "This kind missed most of the marks that were set before it was compared with measurements. Only its levels passed. The figures are HSE06's, mostly for Si, Ge and GaN, and no gate oxide or silicon nitride was checked.", "levels": "Passed in HSE06 and DD-r²SCAN, and missed in the other two. 55 of 57 were found, and missed by 0.13 eV on average (10% of the gap), and by up to 0.67. DD-r²SCAN's missed by 0.13, HISS's by 0.18 and r²SCAN's by 0.28. Differences within a host missed by 0.14 eV, which is 90% of their mean size, though those over 0.2 eV had the right sign in 93% of pairs. The only three in oxides (Ga₂O₃ and ZnO) were all about 0.4 eV too shallow (34 to 71% of their depth). HSE06's gaps of GaN and AlN are 8% too narrow, and the other hybrids' 5 to 16% too wide. Oxides' gaps may be further off.", "relaxation_energies": "Missed. 20 were too large by 0.17 eV on average (53% of the measured mean), as an offset and not a factor, and the other hybrids' were larger still. In GaN about 0.07 eV of that comes from how the measured ones are defined. Changes within a host were good to 28%, and those over 0.1 eV had the right sign in 96% of pairs. Ten phonon energies were 37% too low, largely as they leave out the ions beyond the cell.", "light": "Missed. All 16 energies were too low, by 0.45 eV on average (17%; DD-r²SCAN's missed by 12% and HISS's by 11%) and by up to 1.3 in ZnO, though changes over 0.2 eV within a host all had the right sign. Ten widths in GaN were within 11% on average, but their order was unreliable.", "cross_sections": "Missed badly. 30 of 44 got a value. The 16 that release under three times their relaxation energy were off by a median factor of 10, and by up to 10⁵. The other 14 were off by a median factor of about 6,000, and by up to 10¹⁰ or more, nearly all too low, as were all 7 at attractive centres.", "barriers": "Missed. The cross-sections' own had a value for only 11, which missed by 0.02 eV on average, or as much as their size. Of the 16 classical barriers on the curves, 8 were under 0.1 eV, and the rest were 0.12 to 2.3 eV. So a high barrier or a small cross-section here doesn't show that the real capture is slow."}, "known_error": "A random sample, of 69 levels of 25 defects, was repeated in HSE06 in a cell about twice as large, at one k-point. In gaps over 2 eV the levels moved by 0.3% of the gap on average, the relaxation energies by 1.5% of their mean and the barriers by 5% of theirs. In narrower gaps those were 1.3%, 7% and 27%, the last mostly in a few cases. Cross-sections typically moved under twofold, but at worst by over 10⁵ (in Ge). By the later, fuller set of those repeats, about one in nine distances between the minima, and one in seven Huang–Rhys factors, moved by 10% or more. Searching 26 crossings in all coordinates changed their barriers by about 20% of their mean, and lowered 5 by over 0.1 eV. In a small cell, VASP's HSE06 repeated 172 sums of the two relaxation energies to 0.3% of their mean in the wider gaps, and to 0.5% in the narrower. In one more it ended in another electronic state, and was 55% higher. A barrier that rests on an extended curve is rough. Searching 61 defects again, with three times the random moves, found a lower state at 7 of their 183 stable charges (4%).", "definitions": "Q is the mass-weighted distance along the straight line from the higher charge's minimum (x = 0) to the lower's (x = 1). A charge's relaxation energy is its energy at the other's structure above its own minimum. Its phonon energy is from the cell's curvature along Q about that minimum, and its Huang–Rhys factor counts the phonons in its relaxation. A barrier on the curves is the least classical energy at which the two states meet, with the carrier at its band's edge. Tunnelling or a crossing off the line can make a real activation energy far lower, and a repulsive centre's field adds to it. Marcus's is (released − λ)²/4λ, for the mean relaxation energy λ, where the two are within twofold. A capture is inverted if it releases more than the final charge's relaxation energy. Light's energies are vertical ones, between the level and that band's edge. They're given where they lie in the gap and both charges keep the carrier on the defect, and don't show that it glows. A width is at half height, for a Gaussian. It takes one vibration along the line for all those in the cell, and so is narrower than they would give wherever soft and stiff ones both take part. A cross-section is for direct capture by many phonons alone, into one final structure, and is the coefficient over √(3kT/m), with the density-of-states mass. It leaves out capture through excited or hydrogen-like states, other vibrations, Auger capture and light, so a real one can be far larger. The carrier is taken to be in its band, though many oxides trap holes by themselves. A host's atom between the sites, with an empty site beside it, has sometimes just swung aside by about 1 Å, with its bonds whole. A small v is a vacancy.", "notes_with_values_in_HSE06_unless_they_name_another_method": ["Some of these results are doubtful; see the notes after them."], "band_gap_eV": {"HSE06": 7.82, "DD-r²SCAN": 10.58, "HISS": 8.97, "r²SCAN": 6.61}, "level_above_valence_band_eV": {"HSE06": 7.15, "DD-r²SCAN": 8.87, "HISS": 7.92, "r²SCAN": 6.21}, "distance_between_the_minima_u½Å": {"HSE06": 6.38, "DD-r²SCAN": 6.73, "HISS": 6.69, "r²SCAN": 6.34}, "longest_move_of_an_atom_Å": {"HSE06": 0.51, "DD-r²SCAN": 0.55, "HISS": 0.54, "r²SCAN": 0.5}, "part_of_each_relaxation_energy_from_ions_beyond_the_cell_eV": 0.33, "states": [{"charge": 0, "net_spin_μB": 0, "structure_in_HSE06": "One Hf lies on a 4-fold site of Si, with 4 O at 1.91 to 1.93 Å. One Hf lies 0.46 Å from a 4-fold site of Si, with 4 O at 1.90 to 1.93 Å. Those two atoms are 3.47 Å apart.", "relaxation_energy_eV": {"HSE06": 2.06, "DD-r²SCAN": 2.26, "HISS": 2.21, "r²SCAN": 1.99}, "phonon_energy_meV": {"HSE06": 19, "DD-r²SCAN": 19, "HISS": 19, "r²SCAN": 19}, "Huang_Rhys_factor": {"HSE06": 94.0, "DD-r²SCAN": 100.0, "HISS": 100.0, "r²SCAN": 91.0}}, {"charge": -1, "net_spin_μB": 1, "structure_in_HSE06": "One Hf lies on a 4-fold site of Si, with 4 O at 1.95 to 1.97 Å. One Hf lies on a 4-fold site of Si, with 4 O at 1.94 to 1.98 Å. Those two atoms are 3.02 Å apart.", "relaxation_is_a_rough_one_from_an_extended_curve_in": "HSE06, DD-r²SCAN, HISS and r²SCAN", "relaxation_energy_eV": {"HSE06": 2.21, "DD-r²SCAN": 2.71, "HISS": 2.59, "r²SCAN": 1.93}, "phonon_energy_meV": {"HSE06": 24, "DD-r²SCAN": 25, "HISS": 25, "r²SCAN": 24}, "Huang_Rhys_factor": {"HSE06": 80.0, "DD-r²SCAN": 99.0, "HISS": 95.0, "r²SCAN": 70.0}}], "electron_capture": {"reaction": "Hf_Si–Hf_Si(0) + e⁻ → Hf_Si–Hf_Si(-1)", "centre": "neutral", "energy_released_eV": {"HSE06": 0.67, "DD-r²SCAN": 1.71, "HISS": 1.05, "r²SCAN": 0.4}, "barrier_rests_on_an_extended_curve_in": "DD-r²SCAN and HISS", "barrier_on_the_curves_eV": {"DD-r²SCAN": 0.09}, "Marcus's_barrier_eV": {"HSE06": 0.25, "DD-r²SCAN": 0.06, "HISS": 0.19, "r²SCAN": 0.31}, "absorbed_light_that_frees_the_carrier_eV": {"HSE06": 2.73, "DD-r²SCAN": 3.97, "HISS": 3.26, "r²SCAN": 2.39}, "direct_multiphonon_cross_section_at_300_K_cm²": {"HSE06": 4.4e-18, "DD-r²SCAN": 8.5e-15, "HISS": 4.6e-17, "r²SCAN": 2.6e-19}, "its_range_among_the_hybrids_in_decades": 3.3, "in_HSE06": {"coupling_eV_per_u½Å": 0.076, "coupling_taken_at": "Hf_Si–Hf_Si(-1)", "Sommerfeld_factor_at_300_K": 1.0, "coefficient_at_300_K_cm³_per_s": 7.4e-11, "cross_section_cm²": {"150 K": 4e-21, "450 K": 6.4e-17}, "its_activation_energy_near_300_K_eV": 0.2}}, "hole_capture": {"reaction": "Hf_Si–Hf_Si(-1) + h⁺ → Hf_Si–Hf_Si(0)", "centre": "attractive", "energy_released_eV": {"HSE06": 7.15, "DD-r²SCAN": 8.87, "HISS": 7.92, "r²SCAN": 6.21}, "barrier_on_the_curves_eV": {"HSE06": "over 2.5", "DD-r²SCAN": "over 2.5", "HISS": "over 2.5", "r²SCAN": "over 2.5"}, "Marcus's_barrier_eV": {"HSE06": "over 2.5", "DD-r²SCAN": "over 2.5", "HISS": "over 2.5", "r²SCAN": 2.3}, "emitted_light_eV": {"HSE06": 5.09, "DD-r²SCAN": 6.61, "HISS": 5.71, "r²SCAN": 4.22}, "its_width_at_0_K_eV": {"HSE06": 0.62, "DD-r²SCAN": 0.64, "HISS": 0.63, "r²SCAN": 0.61}, "doubts_on_the_cross_section": "In HSE06 the capture releases over three times its relaxation energy, where one vibration gives far too little, and other routes usually take over. An attractive centre often captures much faster through its hydrogen-like states.", "direct_multiphonon_cross_section_at_300_K_cm²": {"HSE06": "under 1e-24", "DD-r²SCAN": "under 1e-24", "HISS": "under 1e-24", "r²SCAN": "under 1e-24"}, "in_HSE06": {"coupling_eV_per_u½Å": 0.038, "coupling_taken_at": "Hf_Si–Hf_Si(-1)", "Sommerfeld_factor_at_300_K": 63.0}}, "agreement_between_methods": {"the_level_lies": {"in the gap's upper half": "HSE06, DD-r²SCAN, HISS and r²SCAN"}, "the_lower_barrier_on_the_curves_is": {"the electron's": "HSE06, DD-r²SCAN, HISS and r²SCAN"}, "the_electron's_capture_is": {"not inverted": "HSE06, DD-r²SCAN, HISS and r²SCAN"}, "the_hole's_capture_is": {"inverted": "HSE06, DD-r²SCAN, HISS and r²SCAN"}, "range_of_λ_among_the_hybrids_as_percent_of_its_mean": 15}, "atoms_in_HSE06": {"orbital_that_takes_the_carrier": "By Löwdin's projections at x = 0.4 and one k-point, which can make like atoms differ, it has 34% on Hf2 (mostly d), 31% on Hf1 (mostly d) and 5% on O1 (mostly p), and 5% on the half of the atoms that is furthest from the defect.", "bonds_and_near_distances_that_change_most_Å_from_0_to_-1": ["Hf1–Hf2 3.47 → 3.02", "O1–Hf2 1.900 → 1.961", "O7–Hf2 1.931 → 1.975", "O1–Hf1 1.906 → 1.949", "O3–Hf1 1.921 → 1.964", "O6–Hf1 1.930 → 1.972", "O2–Hf2 1.921 → 1.960"], "columns": "atom | place at x = 0, in Å from the defect's middle | move to x = 1, in Å | moments at x = 0 and 1, in μB | Bader charges likewise", "nearest_atoms": ["Hf1 | -1.36 0.31 -1.04 | 0.13 -0.03 0.06 | 0.00 0.35 | 2.71 2.44", "Hf2 | 1.36 -0.31 1.04 | -0.24 0.13 -0.16 | 0.00 0.37 | 2.70 2.39", "O1 | 0.42 0.54 -0.38 | 0.23 0.24 -0.39 | 0.00 0.07 | -1.28 -1.34", "O2 | 3.04 -0.55 0.15 | -0.11 0.09 0.04 | 0.00 0.02 | -1.51 -1.53", "O3 | -1.91 2.01 -1.75 | -0.05 0.00 0.17 | 0.00 0.02 | -1.51 -1.53", "O4 | 1.21 1.01 2.42 | -0.16 0.09 -0.09 | 0.00 0.01 | -1.51 -1.53", "O5 | -1.39 -1.04 -2.40 | 0.06 0.01 0.01 | 0.00 0.01 | -1.51 -1.53", "O6 | -2.50 -0.32 0.38 | -0.07 -0.08 -0.09 | 0.00 0.04 | -1.51 -1.56", "O7 | 0.25 -1.85 1.41 | 0.30 -0.09 0.16 | 0.00 0.03 | -1.52 -1.55"]}, "curves_in_HSE06": {"columns": "x | Q in u½Å | the cell's energy in eV above its own minimum, of Hf_Si–Hf_Si(0) | of Hf_Si–Hf_Si(-1). Brackets mark a point that the curve leaves out, as one charge's electrons are changing their state there or before it, and a dash one that wasn't obtained.", "points": ["-1.09 | -6.97 | 2.620 | (3.506)", "-0.83 | -5.29 | 1.425 | (2.428)", "-0.57 | -3.62 | 0.625 | (1.719)", "-0.29 | -1.84 | 0.152 | (1.303)", "0.00 | 0.00 | 0.000 | (1.163)", "0.20 | 1.28 | 0.067 | (1.110)", "0.40 | 2.55 | 0.267 | 0.800", "0.60 | 3.83 | 0.601 | 0.400", "0.80 | 5.10 | 1.081 | 0.108", "1.00 | 6.38 | 1.726 | 0.000", "1.23 | 7.86 | 2.710 | 0.164", "1.44 | 9.18 | 3.829 | 0.616", "1.65 | 10.53 | 5.231 | 1.413", "1.87 | 11.92 | 6.955 | 2.610"]}, "host_crystal": {"primitive_cell_Å": ["4.9192 0.0000 0.0000", "-2.4596 4.2602 0.0000", "0.0000 0.0000 5.4160"], "supercell_matrix": [[-2, 1, 0], [-2, -3, 0], [2, 1, 2]], "nearest_image_Å": 13, "means_over_directions_in_r²SCAN": {"optical_permittivity": 2.4, "static_permittivity": 4.5, "mean_longitudinal_optical_phonon_meV": 124}, "masses_of_one_band_and_valley_in_HSE06": {"electron": {"density_of_states": 0.49, "harmonic_mean": 0.49}, "hole": {"density_of_states": 4.2, "harmonic_mean": 3.0}}}, "notes_on_the_results": {"notes_with_values_in_HSE06_unless_they_name_another_method": ["This Hf_Si–Hf_Si(-1) lies 0.03 eV above the lowest that was found at that charge. The level between the two charges' lowest states is at 7.12 eV from the valence band's edge.", "In the search for starts this pair at 0 lay above its separated parts at every Fermi level, so there it isn't bound, and would last only while they can't move.", "In DD-r²SCAN the carrier changes its orbital on the defect between the minima. The curves keep to one orbital, so barriers beyond that change are less sure.", "A level that involves a strongly relaxed state can depend on the cell. "]}, "run_times": ["HSE06 relaxation and search for lower electronic states in our DFT code, 3 runs (144 atoms): 18 to 34 s each on one H100.", "HSE06 in our DFT code: both charges' relaxations, the points of both curves, and the searches for lower electronic states (144 atoms): 132 s on one H100.", "HSE06 relaxation of the perfect supercell, and band edges in the primitive cell, in our DFT code (144 atoms): 15 s on one H200.", "HSE06 electron–phonon couplings with the band edges in our DFT code (144 atoms): 79 s on one H100.", "DD-r²SCAN in our DFT code: both charges' relaxations, the points of both curves, and the searches for lower electronic states (144 atoms): 293 s on one H100.", "DD-r²SCAN relaxation of the perfect supercell, and band edges in the primitive cell, in our DFT code (144 atoms): 14 s on one H200.", "HISS in our DFT code: both charges' relaxations, the points of both curves, and the searches for lower electronic states (144 atoms): 209 s on one H100.", "HISS relaxation of the perfect supercell, and band edges in the primitive cell, in our DFT code (144 atoms): 24 s on one H200.", "r²SCAN in our DFT code: both charges' relaxations, the points of both curves, and the searches for lower electronic states (144 atoms): 521 s on 32 vCPUs (Intel Xeon 6975P-C).", "r²SCAN relaxation of the perfect supercell, and band edges in the primitive cell, in our DFT code (144 atoms): 10 s on 32 vCPUs (AMD EPYC)."]}